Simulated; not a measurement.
{"formula": "HoCu3Fe4O12", "space_group": "Im-3", "property": "effective masses", "method": {"name": "r²SCAN+U without spin–orbit coupling or phonons, as the bare bands' conductivity masses, averaged over each edge's carriers at 300 K", "program": "Our DFT code and BoltzTraP2 26.3.1"}, "notes": ["The distance to the next band is the least at one k-point, among the states within 0.1 eV of the edge.", "Real 4f levels, which are left out, can lie within the gap, and then take the place of a band edge.", "The moments are held in their order, which a real crystal may have lost at 300 K. Another order, even of nearly the same energy, can halve or double a heavy mass.", "These masses can depend strongly on the U, and with the same U two codes differed by a quarter in one of our tests. Real carriers in such a crystal may hop as small polarons, which are left out.", "The remaining notes are on the crystal's structure and ground state.", "The measured crystal that matches it was made under high pressure, and may be only metastable at normal pressure.", "Ho is calculated as trivalent, with its 4f electrons held in the core, so their moment and levels are left out. Its PAW file is pslibrary's, regenerated with an added f projector that was set by agreement with VASP.", "r²SCAN binds monovalent Cu in oxides too weakly against divalent Cu and the metal, by about 0.1 eV for each Cu atom in our test against measurement. So it makes Cu₂O unstable against CuO and Cu, though the real one is stable.", "In our tests on oxides, the gap in r²SCAN with a U missed measured ones by 0.5 eV on average, and was about as often too wide as too narrow.", "r²SCAN+U can choose the wrong magnetic order, or give one to a crystal that really has none."], "caution": "Some of these results are doubtful; see the notes after them.", "structure": {"cell": {"a": 7.357}, "sites": [["Ho", "2a", 0, 0, 0], ["Cu", "6b", 0, 0.5, 0.5], ["Fe", "8c", 0.25, 0.25, 0.25], ["O", "24g", 0, 0.1644, 0.3078]], "relaxed_in": "r²SCAN+U (U = 2.5 eV on Fe)", "starting_structure": "a measured one from the Crystallography Open Database"}, "values": {"electron_mass_mₑ": 13, "electron_density_of_states_mass_mₑ": 28, "effective_density_of_conduction_states_at_300_K_per_cm3": 3.8e+21, "distance_to_the_next_conduction_band_of_its_spin_eV": 0.0, "hole_mass_mₑ": 2.3, "hole_density_of_states_mass_mₑ": 4.5, "effective_density_of_valence_states_at_300_K_per_cm3": 2.4e+20, "distance_to_the_next_valence_band_of_its_spin_eV": 0.0}, "ground_state": {"method": "r²SCAN+U", "program": "our DFT code", "energy_above_hull_meV_per_atom": 28, "magnetic_order_without_4f_moments": "antiferromagnetic"}, "notes_on_the_results": {"notes": ["Three bands of one spin meet at the conduction bottom.", "Two bands of one spin meet at the valence top.", "The gap of these bands, 0.96 eV, is well under HSE06's, 2.05, but HSE06 can overstate the gaps of such compounds, so either may be the nearer.", "The magnetic cell is twice as large as the crystal's primitive cell. That folds the bands, so the next band can be the same one, brought from another wavevector."], "on_the_method": {"known_error": "We have no test on magnets or on bands as narrow as its electrons', whose masses depend strongly on the functional and the U, and whose real carriers often hop as small polarons."}}, "run_times": {"this_property": ["Our DFT code, r²SCAN+U single point with band energies, 8 runs (40 atoms, 5×5×5 k-mesh, spin-polarised): from 15 s (bands at 1 k-point) to 94 s (bands at 160 k-points) on 16 vCPUs (AMD EPYC), summing to 8.4 min.", "BoltzTraP2, band interpolation and Boltzmann transport (40 atoms, 28 bands, 187 irreducible k-points): 7 s on 4 vCPUs (AMD EPYC).", "Together these used 2.3 vCPU-hours."]}}